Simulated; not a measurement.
{"formula": "Li2MnSbSe4", "space_group": "P2/m", "property": "electric field gradients and quadrupole couplings", "method": {"name": "r²SCAN", "program": "dft", "known_error": "In our tests on 74 crystals, none a known magnet or with a U, 83 quadrupole couplings lay typically 10% from the measured ones, but small ones can be far off, and in four salts with nearly degenerate d orbitals Fe's Mössbauer splittings were mostly 1.6 to 3 times too large."}, "notes": ["The gradients are for atoms at rest. Vzz is the tensor's principal value of largest size. A coupling is the size of eQVzz/h, for the isotope's tabulated quadrupole moment Q (Stone, IAEA, INDC(NDS)-0833, 2021). A site's number counts its element's sites in the structure's order.", "Spin–orbit coupling is left out, which can move the gradients at and beside Sb. In our tests it moved some heavy elements' by next to nothing, and Bi's in Bi₂Se₃ by over half.", "The gradients are those of the magnetic state, whose order, uneven filling of the orbitals or slight distortion can give a site a gradient or an asymmetry that the structure's symmetry forbids. Where it makes a site's atoms differ, the largest is given. An NQR line leaves out the hyperfine field of that order, which would split it.", "The remaining notes are on the crystal's structure and ground state.", "A non-collinear magnetic order, of which none was calculated, may be lower.", "Without a U, r²SCAN can turn an insulating sulfide or selenide with moments into a metal, as r²SCAN did GaV₄S₈ in our tests, though most such metals had no gap in HSE06 either.", "r²SCAN can give a metal moments that are too large, or that the real one lacks, and can choose the wrong order."], "caution": "Some of these results are doubtful; see the notes after them.", "structure": {"cell": {"a": 6.787, "b": 3.852, "c": 6.858, "beta": 109.87}, "sites": [["Li", "1a", 0, 0, 0], ["Li", "1e", 0.5, 0.5, 0], ["Mn", "1f", 0, 0.5, 0.5], ["Sb", "1g", 0.5, 0, 0.5], ["Se", "2m", 0.2314, 0, 0.7321], ["Se", "2n", 0.2413, 0.5, 0.2424]], "relaxed_in": "r²SCAN", "starting_structure": "a calculated one from the Alexandria database"}, "values": {"sites": {"Li1": {"Vzz_1e21_V_per_m2": 0.01}, "Li2": {"Vzz_1e21_V_per_m2": -0.03}, "Mn": {"Vzz_1e21_V_per_m2": 1.11, "asymmetry": 0.32, "isotope": "55Mn", "quadrupole_coupling_size_MHz": 8.86, "highest_NQR_line_MHz": 2.61}, "Sb": {"Vzz_1e21_V_per_m2": 2.21, "asymmetry": 0.27, "Vzz_axis": "at 44° to its shortest bond (to Se)", "isotope": "121Sb", "quadrupole_coupling_size_MHz": 29.1, "highest_NQR_line_MHz": 8.6}, "Se1": {"Vzz_1e21_V_per_m2": 9.83, "asymmetry": 0.65}, "Se2": {"Vzz_1e21_V_per_m2": -14.4, "asymmetry": 0.48}}}, "ground_state": {"method": "r²SCAN", "program": "dft", "energy_above_hull_meV_per_atom": 33, "magnetic_order": "ferromagnetic"}, "notes_on_the_results": {"notes": ["By Löwdin's projections, Sb's p orbital along the axis of Vzz holds 0.79 electrons, and the two across it 0.81 each on average. These counts move charge from anions to cations, so they compare only between sites with like neighbours, and to about 0.03 electron. In our tests an imbalance of under 0.2 electron followed the gradient poorly.", "At Li1, Li2, Mn, Se1 and Se2, a coarser mesh of k-points may change the gradient by up to a quarter, or by 0.04 × 10²¹ V/m² where it is small.", "At Li1 the asymmetry comes out as 0.46, and 7Li's coupling and highest NQR line as 0.011 and 0.005 MHz. Only Vzz is given as a value, and it shows only that the gradient is near zero, since in a metal so small a one may be mostly the k-mesh's noise.", "At Li2 the asymmetry comes out as 0.03, and 7Li's coupling and highest NQR line as 0.027 and 0.014 MHz. Only Vzz is given as a value, and it shows only that the gradient is near zero, since in a metal so small a one may be mostly the k-mesh's noise."]}, "run_times": {"this_property": ["r²SCAN single point with electric field gradients, 2 runs (8 atoms, spin-polarised): 2.2 min (1,056 k-points) and 4.2 min (2,448 k-points) on 16 vCPUs (Intel Xeon).", "r²SCAN single point (8 atoms, 640 k-points, spin-polarised): 66 s on 16 vCPUs (Intel Xeon).", "Together these used 2.0 vCPU-hours."]}}